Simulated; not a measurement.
{"formula": "KAl3(SO4)2(OH)6", "space_group": "R-3m", "property": "sound speeds, the Debye temperature, and rough estimates of the thermal conductivity", "method": {"name": "Christoffel's equation for sound, starting from the crystal as relaxed in r²SCAN+D4", "program": "dft", "run_in": "r²SCAN+D4", "by_quantity": ["Debye temperature, longitudinal speed of sound, transverse speed of sound: r²SCAN+D4, from the elastic constants"], "in_general": "The elastic constants, from strained cells in the ground state's own method, give the speeds and the Debye temperature. Cahill's model gives the conductivity of a glass, and Slack's formula a rough one for the crystal, with no scattering calculated and the anharmonicity guessed from Poisson's ratio. In our test on 51 measured crystals, with r²SCAN's elastic constants, Slack's was typically off by a factor of 2.6, either way. The ground state's own program gives the stresses. Our own scripts fit the elastic constants to them, and apply the published formulas."}, "values": {"longitudinal_sound_speed_of_a_polycrystal_in_km/s": 7.07, "shear_sound_speed_of_a_polycrystal_in_km/s": 4.41, "Debye_mean_of_the_sound_speeds_in_km/s": 4.77, "highest_sound_speed_in_any_direction_in_km/s": 8.36, "lowest_sound_speed_in_any_direction_in_km/s": 3.86, "acoustic_impedance_of_a_polycrystal_in_MRayl": 20.3, "Debye_temperature_from_the_elastic_constants_in_K": 677, "least_lattice_thermal_conductivity_at_300_K_by_Cahill's_model_in_W/(m_K)": 1.53, "lattice_thermal_conductivity_at_300_K_by_Slack's_formula_in_W/(m_K)": 8.8}, "structure": {"cell": {"a": 6.975, "c": 17.058}, "sites": [["K", "3a", 0, 0, 0], ["Al", "9d", 0.5, 0, 0.5], ["H", "18h", 0.1365, 0.8635, 0.5536], ["S", "6c", 0, 0, 0.3049], ["O", "6c", 0, 0, 0.3904], ["O", "18h", 0.1155, 0.8845, 0.7248], ["O", "18h", 0.1262, 0.8738, 0.1402]], "relaxed_in": "r²SCAN+D4", "starting_structure": "a measured one from the Crystallography Open Database"}, "notes_on_the_results": {"notes": ["Sound, from the elastic constants by the DFT code's r²SCAN+D4: in a polycrystal 7.07 km/s lengthwise and 4.41 in shear, from a bulk modulus of 69.2 GPa, a shear modulus of 55.8 GPa and a density of 2.87 g/cm³. Its acoustic impedance is 20.3 MRayl.", "The three waves' speeds in km/s are 8.34, 5.11 and 4.10 along a; 5.16, 4.14 and 4.14 along c. Over all directions they range from 3.86 to 8.36.", "Debye temperature: 677 K, from a mean speed of 4.77 km/s, which is over the single crystal's directions and weights the slowest waves most.", "Cahill's model gives 1.53 W/(m K) at 300 K for the conductivity that its lattice would have as a glass, which is roughly the least that it could have.", "Slack's formula gives 8.8 W/(m K) at 300 K, for 26 atoms in the primitive cell and a Grüneisen parameter of 1.22, which is only guessed from Poisson's ratio, 0.18. No scattering of phonons was calculated.", "A scan of these strained cells with the program dftd4 found no sharp step in D4."]}, "run_times": {"this_calculation": ["r²SCAN+D4 relaxation in a fixed cell for the elastic constants, 5 runs (26 atoms, 108 k-points): from 7 s (2 steps) to 21 s (6 steps) on 16 vCPUs, summing to 71 s.", "dftd4, D4 dispersion coefficients under strain (26 atoms): 1 s on 4 vCPUs (Intel Xeon).", "Together these used 19 vCPU-minutes."]}}